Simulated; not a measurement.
{"formula": "BaLaMn2O6", "space_group": "P4/mmm", "property": "surface energy and work function", "of": {"face": "(1 0 1)", "termination": "half a plane of BaO, with MnO2 at 0.87 Å beneath it as cut"}, "method": {"name": "r²SCAN on a slab", "program": "dft", "known_error": "In our r²SCAN tests on four faces of Fe and Ni, work functions were 0.25 to 1.0 eV too low, and Fe's mean surface energy matched measurement; other magnets' are untested."}, "notes": ["The slab was started in the crystal's magnetic order, and no other was tried at the face.", "The surface stress is rough: in our test on one face of a metal, it went from 0.8 to 1.9 N/m with the mesh and the thickness.", "The moments are sizes, for each element's outermost atoms, however deep those lie. Each is within a sphere whose radius is about 0.4 of its atom's shortest bond, so a change in that bond at the face changes the value by that alone.", "The cut leaves half of one plane on each side, and a face that ends in a whole plane can have very different values.", "The slab's atoms weren't shaken in DFT, so any distortion that orders the orbitals at the face may have been missed. In our tests with a U on six faces whose ions have a choice of orbitals, shaking lowered two surface energies, by 12 and 23%.", "The slab is bare and stoichiometric. A learned potential (PET-OMat) chose its cut and starting positions, from which r²SCAN relaxed it. A reconstruction may have been missed, and no other thickness was tried.", "The remaining notes are on the crystal's structure and ground state.", "Without a U, r²SCAN can turn an insulating oxide or halide with moments into a metal.", "r²SCAN can give a metal moments that are too large, or that the real one lacks, and can choose the wrong order."], "caution": "Some of these results are doubtful; see the notes after them.", "values": {"surface_energy_J_per_m2": 1.28, "work_function_eV": 3.47, "tensile_surface_stress_averaged_over_directions_N_per_m": 2.2, "outer_atoms_move_out_from_slab_middle_A": {"Ba": -0.1, "O": -0.33}, "moment_within_spheres_of_topmost_atoms_μB": {"Mn": 3.09}, "their_moment_within_spheres_in_the_crystal_μB": {"Mn": 3.0}}, "structure": {"cell": {"a": 3.9, "c": 7.804}, "sites": [["Ba", "1a", 0, 0, 0], ["La", "1b", 0, 0, 0.5], ["Mn", "2h", 0.5, 0.5, 0.2519], ["O", "1c", 0.5, 0.5, 0], ["O", "1d", 0.5, 0.5, 0.5], ["O", "4i", 0, 0.5, 0.2686]], "relaxed_in": "r²SCAN", "starting_structure": "a calculated one from the Materials Project", "slab": {"atoms": 60, "thickness_A": 10.5, "surface_cell": {"a": 7.8, "b": 8.72, "gamma": 90.0}}}, "ground_state": {"method": "r²SCAN", "program": "dft", "energy_above_hull_meV_per_atom": 3, "magnetic_order": "ferromagnetic"}, "notes_on_the_results": {"notes": ["The cut breaks 17.6 Ba–O (2.76 to 2.86 Å), 11.8 La–O (2.66 to 2.76 Å) and 8.8 Mn–O (1.94 to 1.95 Å) bonds per nm², for the two new faces together.", "In r²SCAN+U (U = 1.7 eV on Mn) the crystal is a metal. Here it's relaxed and cut without the U, which our slabs keep only for closed shells, or for magnets with a clear gap. The slab's d or f electrons may still have settled in other orbitals than the crystal's, which isn't checked directly.", "The remaining notes are on the crystal's structure and ground state.", "Learned potentials relaxed some other structures of this formula and put them higher, and DFT didn't calculate them, so one may still be lower.", "The Mn ions lie on a symmetry axis and, by a rough count from the net moment, may have their d level partly filled, and no run started from a Jahn–Teller distortion that alternates from ion to ion. So r²SCAN could have missed a gap that needs such a distortion, or an order of the orbitals or charges."]}, "run_times": {"this_property": ["The learned potential PET-OMat, first guess at the structure, which DFT may not use (10 atoms): 10 s on 4 vCPUs (AMD EPYC).", "The learned potential PET-OMat, screening and relaxations of candidate slabs, 3 runs (at most 96 atoms): from 39 s (1 face) to 4.4 min (12 faces) on 16 vCPUs (AMD EPYC), summing to 6.2 min.", "r²SCAN relaxation in a fixed cell, 3 runs (spin-polarised, cell with vacuum): from 45 s (20 atoms, 100 k-points, 6 steps) to 2.8 min (60 atoms, 25 k-points, 6 steps) on 16 vCPUs (AMD EPYC), summing to 5.1 min.", "r²SCAN single point, 6 runs (spin-polarised): from 19 s (10 atoms, 1,764 k-points) to 3.1 min (60 atoms, 49 k-points, cell with vacuum) on 16 vCPUs (AMD EPYC), summing to 6.7 min.", "Together these used 4.8 vCPU-hours.", "These runs were for 3 cuts of its faces together."]}}